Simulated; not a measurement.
{"formula": "DyAgPb", "space_group": "P6_3mc", "property": "surface energy and work function", "of": {"face": "(1 0 -1 0)", "termination": "half a plane of Dy, with AgPb at 1.38 Å beneath it as cut"}, "method": {"name": "r²SCAN on a slab", "program": "our DFT code", "known_error": "In our r²SCAN tests, work functions were 0.2 eV too low on average and up to 0.7 (37 faces of 16 crystals), and five elements' mean surface energies within 21% of measurement; compounds' are untested."}, "notes": ["The surface stress is rough: in our test on one face of a metal, it went from 0.8 to 1.9 N/m with the mesh and the thickness.", "The cut leaves half of one plane on each side, and a face that ends in a whole plane can have very different values.", "The cut breaks 16.8 Dy–Ag (3.07 to 3.65 Å), 16.8 Dy–Pb (3.21 to 3.46 Å), 5.6 Ag–Pb (2.85 Å) and 5.6 Dy–Dy (3.75 Å) bonds per nm², for the two new faces together.", "The slab is bare and stoichiometric. A learned potential (PET-OMat) chose its cut and starting positions, from which r²SCAN relaxed it. A reconstruction may have been missed, and no other thickness was tried.", "The values leave out spin–orbit coupling.", "The remaining notes are on the crystal's structure and ground state.", "Dy is calculated as trivalent, with its 4f electrons held in the core, so their moment and levels are left out. Its PAW file is pslibrary's, regenerated with an added f projector that was set by agreement with VASP.", "The ground state's values with spin–orbit coupling are our DFT code's without it, plus the changes that VASP finds in r²SCAN, since our DFT code can't add it with our PAW files that hold 4f electrons in the core."], "caution": "The crystal's structure or ground state is in some doubt; see the notes after the results.", "structure": {"cell": {"a": 4.764, "c": 7.505}, "sites": [["Dy", "2a", 0, 0, 0], ["Ag", "2b", "1/3", "2/3", 0.1803], ["Pb", "2b", "1/3", "2/3", 0.7806]], "relaxed_in": "r²SCAN", "starting_structure": "a calculated one from the Materials Project", "slab": {"atoms": 24, "thickness_A": 16.5, "surface_cell": {"a": 4.76, "b": 7.5, "gamma": 90.0}}}, "values": {"surface_energy_J_per_m2": 1.26, "work_function_eV": 2.74, "tensile_surface_stress_averaged_over_directions_N_per_m": -0.6, "outer_atoms_move_out_from_slab_middle_A": {"Dy": -0.59}}, "ground_state": {"method": "r²SCAN", "program": "our DFT code", "energy_above_hull_meV_per_atom": 0, "magnetic_order_without_4f_moments": "none"}, "notes_on_the_results": {"notes": ["Another cut of this face gives 1.21 J/m².", "The remaining notes are on the crystal's structure and ground state.", "Learned potentials relaxed some other structures of this formula and put them higher, and DFT didn't calculate them, so one may still be lower."]}, "run_times": {"this_property": ["The learned potential PET-OMat, first guess at the structure, which DFT may not use (6 atoms): 7 s on 4 vCPUs (AMD EPYC).", "The learned potential PET-OMat, screening and relaxations of candidate slabs, 3 runs (at most 112 atoms): from 22 s (1 face) to 2.3 min (12 faces) on 16 vCPUs (AMD EPYC), summing to 3.1 min.", "Our DFT code, r²SCAN relaxation in a fixed cell, 6 runs (cell with vacuum): from 24 s (12 atoms, 64 k-points, 6 steps) to 8.1 min (60 atoms, 16 k-points, 6 steps) on 16 vCPUs, summing to 12 min.", "Our DFT code, r²SCAN single point, 7 runs: from 62 s (12 atoms, 756 k-points) to 6.9 min (60 atoms, 30 k-points, cell with vacuum) on 16 vCPUs (Intel Xeon), summing to 19 min.", "Our DFT code, r²SCAN single point, 4 runs: from 41 s (6 atoms, 1,296 k-points) to 3.1 min (6 atoms, 1,536 k-points) on 4 vCPUs (Intel Xeon), summing to 9.3 min.", "Together these used 9.8 vCPU-hours.", "These runs were for 6 cuts of its faces together."]}}